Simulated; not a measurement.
{"formula": "CaPt5Ge2", "space_group": "Immm", "property": "optical response and colour of a metal", "method": {"name": "r²SCAN", "program": "dft", "known_error": "In our tests on 21 metals, its reflectance near 633 nm missed the measured one by 4 percentage points in the median, but by 19 to 28 in copper, TiN and AuAl₂, and in an earlier test by 38 in VN."}, "notes": ["The spectrum is that of independent particles, without local fields or spin–orbit coupling. The free electrons' damping isn't calculated, but taken as 0.1 eV. The transitions between bands are smeared by 0.1 eV, and their lifetimes, which would smooth peaks and dips, are left out.", "A reflectance is a flat surface's at normal incidence, and the colour is that of its mirror reflection in daylight. They and ε are means over polarisations. The film is free-standing and has that mean ε, and the sunlight is AM1.5G. The sphere is far smaller than the wavelength, and a value for a range is a mean over photon energy.", "The lowest plasmon is taken as the first energy at which ε₁ rises through zero with an ε₂ under 2, or under 5 if that zero is sharp. The strongest peak of energy loss can lie far higher. Over 8 eV ε₁ often grazes zero, so the plasmon can be many eV wide, and another zero could have counted. Its energy hasn't been tested against measurement."], "structure": {"cell": {"a": 3.911, "b": 7.189, "c": 9.824}, "sites": [["Ca", "2a", 0, 0, 0], ["Pt", "2d", 0.5, 0, 0.5], ["Pt", "8l", 0, 0.1978, 0.3551], ["Ge", "4j", 0.5, 0, 0.2486]], "relaxed_in": "r²SCAN", "starting_structure": "a calculated one from the Open Quantum Materials Database"}, "values": {"unscreened_plasma_energy_of_free_electrons_eV": 3.88, "least_unscreened_plasma_energy_over_polarisations_eV": 3.17, "polarisation_of_plasmon_and_onset": "along b", "lowest_plasmon_eV": 14.87, "interband_onset_eV": null, "reflectance_percent": {"450 nm": 56, "550 nm": 55, "633 nm": 55, "650 nm": 56}, "permittivity_at_633_nm": {"ε1": -0.27, "ε2": 22}, "interband_ε2": {"0.5 eV": 47, "0.75 eV": 43, "1 eV": 36, "1.25 eV": 31, "1.5 eV": 25, "2 eV": 21, "3 eV": 11, "5 eV": 6.5}, "plasmonic_quality_−ε1/ε2_at_633_nm": 0.01, "colour_CIELAB": {"L*": 79, "a*": -1, "b*": 0, "C*": 1}, "sunlight_absorbed_by_an_opaque_piece_percent": 42, "daylight_through_a_10_nm_film_percent": 21, "width_of_hyperbolic_range_eV": 0.0, "absorption_of_a_small_sphere_in_water_um2_per_um3": {"400 to 700 nm": 17, "700 to 1350 nm": 5.0}, "mean_interband_ε2_from_800_to_2500_nm": 36}, "ground_state": {"method": "r²SCAN", "program": "dft", "energy_above_hull_meV_per_atom": 13, "magnetic_order": "none"}, "notes_on_the_results": {"notes": ["The free electrons' plasma energy is 3.88 eV (3.2 along a, 4.9 along b and 3.4 along c). The plasmon is given for light polarised along b, where the crystal conducts best. That polarisation's ε₁ first rises through zero at 1.61 eV, but with an ε₂ of 21 that is too damped to count as a plasmon. The lowest zero that is sharp, or has little loss, is the plasmon at 14.87 eV.", "For light polarised along b, the ε₂ of the transitions between bands is already over 1 at 0.3 eV, the lowest energy that is looked at, so no onset is given. A clear window, in which it stays under 1 just above the plasmon, is looked for only where the plasmon lies under 5 eV.", "At 633 nm, by axis, ε is 1.4 + 24i along a, −0.17 + 22i along b and −2.0 + 20i along c.", "The absorption of a small sphere of it in water has no strong, clear peak between 0.5 and 5 eV, but rises to 59 μm² per μm³ by 5 eV. The sphere's plasmon needs ε₁ near −3.5 and a small ε₂.", "From 0.51 eV to 2.11 eV, ε₁ is negative for one polarisation and positive for another, and that is the widest of several such stretches. But to count as hyperbolic it has to be larger in size than ε₂ in both, and no such range is 0.05 eV wide. Within that stretch it comes nearest at 1.08 eV, where ε is 10 + 30i along a, −13 + 33i along b and 3.3 + 44i along c."]}, "run_times": {"this_property": ["r²SCAN single point with independent-particle optics (8 atoms, 540 k-points, 270-point k-mesh for the optics, 137 bands, k·p interpolation between the k-points): 2.1 min on 4 vCPUs (AMD EPYC)."]}}